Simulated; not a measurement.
{"formula": "InSiSe3", "space_group": "P-31m", "property": "large polarons", "method": {"name": "r²SCAN+rVV10, by Fröhlich's model and Feynman's solution of it, from the band masses, the Born charges and the vibrations at Γ, with the response to a field in r²SCAN", "program": "dft", "known_error": "In our tests on six simple semiconductors and halides, the electrons' coupling lay within 20% of the value that follows from measurements in five (listed by Devreese, arXiv:cond-mat/0004497) and was half of it in CuCl (whose measured phonon we took from memory), and holes, edges of d or f bands and compounds of Pb, Bi or Po weren't tested."}, "notes": ["Spin–orbit coupling is left out. Where the edge is made of the p, d or f levels of In or Se, it can change a mass severalfold, and the other values change with the mass.", "Masses are in electron masses, at the polar phonons' energy from each band edge, and α is the Fröhlich coupling. The model leaves out short-range forces, which can trap a carrier whatever its α.", "Here k is in the reciprocal vectors of the cell that is given.", "The remaining notes are on the crystal's structure and ground state.", "The gap in r²SCAN+rVV10 is typically 20 to 30% too narrow, by our tests."], "caution": "Some of these results are doubtful; see the notes after them.", "values": {"electron_frohlich_coupling": 0.488, "electron_polaron_binding_meV": 11, "electron_polaron_mass_m_e": 0.16, "hole_frohlich_coupling": 1.47, "hole_polaron_binding_meV": 34, "hole_polaron_mass_m_e": 1.4, "mean_longitudinal_polar_phonon_meV": 23}, "structure": {"cell": {"a": 6.519, "c": 6.788}, "sites": [["In", "2c", "1/3", "2/3", 0], ["Si", "2e", 0, 0, 0.1677], ["Se", "6k", 0.3361, 0, 0.2608]], "relaxed_in": "r²SCAN+rVV10", "starting_structure": "a calculated one, made by putting other elements into a structure from the Materials Project or the Crystallography Open Database and relaxing it with the learned potential PET-OMat"}, "ground_state": {"method": "r²SCAN+rVV10", "program": "dft", "energy_above_hull_meV_per_atom": 0, "magnetic_order": "none"}, "notes_on_the_results": {"notes": ["ε∞ is 7.68 and ε₀ is 13.2, and 1/ε∞ − 1/ε₀, as a mean over directions, is 0.0507. The longitudinal polar modes that screen most lie between 13 and 53 meV. One mean stands for them only roughly.", "Electrons, at Γ: the conductivity mass is 0.15, and α uses ⟨√m⟩² = 0.15. Summed over the polar modes, α is 0.49, and with a mean phonon of 23 meV the length √(ħ/2mω) is 33.5 Å. The polaron is bound by 11.2 meV, and its mass is 0.16.", "Holes, at a point near k = (0.38, 0.22, 0.15): the conductivity mass is 0.96, and α uses ⟨√m⟩² = 1.3. Summed over the polar modes, α is 1.47, and with a mean phonon of 23 meV the length √(ħ/2mω) is 11.5 Å. The polaron is bound by 34.3 meV, and its mass is 1.4. With the band's anisotropy, the coupling is taken to add to the polaron's mass as α = 1.94 would in a round band. By direction and band, the masses run from about 0.40 to 3.3 or more, so one mass stands for them only roughly.", "With so narrow a calculated gap, ε∞ and a light band's mass can be far off, and the polarons' values with them."]}, "run_times": {"this_property": ["r²SCAN+rVV10 finite-difference Γ-point phonons with their ground state (10 atoms, 4×4×4 k-mesh): 2.5 min on 16 vCPUs (AMD EPYC).", "r²SCAN DFPT permittivity and Born charges with their ground state (10 atoms, 4×4×4 k-mesh, 6×6×6 k-mesh for the field's response in a reduced basis): 80 s on 16 vCPUs (AMD EPYC).", "r²SCAN+rVV10 single point with band energies, 2 runs (10 atoms, 4×4×4 k-mesh): 11 s (bands at 56 k-points) and 20 s (bands at 393 k-points) on 16 vCPUs (AMD EPYC).", "r²SCAN+rVV10 single point with band energies (10 atoms, 4×4×4 k-mesh, bands at 1 k-point): 19 s on 4 vCPUs (Intel Xeon).", "Together these used 71 vCPU-minutes."]}}